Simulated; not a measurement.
{"formula": "LaRhAs", "space_group": "P6_3/mmc", "property": "plasma frequency and Fermi velocity", "method": {"name": "r²SCAN", "program": "The DFT code and BoltzTraP2 26.3.1", "known_error": "In our tests on 28 metals, its plasma frequencies missed the measured ones by 13% in the median and were mostly too high, most of all in the magnets Fe and FeSn, at 1.7 and 2.6 times the measured."}, "notes": ["BoltzTraP2 interpolated the bands from 208 irreducible k-points. The sums over the Fermi surface are at 300 K, without spin–orbit coupling. The plasma frequency is Drude's, unscreened. All electrons are taken to have one mean free path λ, which isn't calculated. Correlations that make electrons heavier are left out."], "values": {"plasma_frequency_eV": 4.16, "rms_fermi_velocity_1e5_m_per_s": 4.27, "resistivity_times_mean_free_path_1e-16_ohm_m2": 13.9, "lowest_plasma_frequency_eV": 1.43, "highest_plasma_frequency_eV": 4.99, "resistivity_times_mean_free_path_along_best_axis_1e-16_ohm_m2": 9.83, "resistivity_times_mean_free_path_along_worst_axis_1e-16_ohm_m2": 83.0}, "structure": {"cell": {"a": 4.268, "c": 16.76}, "sites": [["La", "2a", 0, 0, 0], ["La", "2b", 0, 0, 0.25], ["Rh", "4f", "1/3", "2/3", 0.1216], ["As", "4f", "1/3", "2/3", 0.6274]], "relaxed_in": "r²SCAN", "starting_structure": "a calculated one from the Alexandria database"}, "ground_state": {"method": "r²SCAN", "program": "dft", "energy_above_hull_meV_per_atom": 26, "magnetic_order": "none"}, "notes_on_the_results": {"notes": ["The plasma frequency is 4.99 eV in the ab plane and 1.43 along c, with a root mean square of 4.16. On their own k-mesh, these sums have 0.80 states per eV and atom at the Fermi level.", "The resistivity times λ is 9.83 × 10⁻¹⁶ Ω m² in the ab plane and 83.0 along c, with a harmonic mean of 13.9.", "The remaining notes are on the crystal's structure and ground state.", "The crystal lies 26 meV per atom above another structure of this formula, a measured one (COD 1532308) in space group I4_1md."]}, "run_times": {"this_property": ["r²SCAN single point with band energies (12 atoms, 243 k-points, bands at 32 k-points): 35 s on 4 vCPUs (Intel Xeon).", "r²SCAN single point with band energies, 4 runs (12 atoms, 243 k-points): from 15 s (bands at 81 k-points) to 47 s (bands at 320 k-points) on 16 vCPUs (Intel Xeon), summing to 2.0 min.", "BoltzTraP2, band interpolation and Boltzmann transport, 3 runs (12 atoms, 9 bands): from 5 s (81 irreducible k-points) to 6 s (32 irreducible k-points) on 4 vCPUs (AMD EPYC), summing to 16 s.", "Together these used 35 vCPU-minutes."]}}